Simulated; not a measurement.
{"formula": "CsGdO2", "space_group": "P6_3/mmc", "property": "electric field gradients and quadrupole couplings", "method": {"name": "r²SCAN", "program": "dft", "known_error": "In our tests on 74 crystals, none a known magnet or with a U, 83 quadrupole couplings lay typically 10% from the measured ones, but small ones can be far off, and in four salts with nearly degenerate d orbitals Fe's Mössbauer splittings were mostly 1.6 to 3 times too large."}, "notes": ["The gradients are for atoms at rest. Vzz is the tensor's principal value of largest size. A coupling is the size of eQVzz/h, for the isotope's tabulated quadrupole moment Q (Stone, IAEA, INDC(NDS)-0833, 2021).", "Spin–orbit coupling is left out, which can move the gradients at and beside Gd. In our tests it moved some heavy elements' by next to nothing, and Bi's in Bi₂Se₃ by over half.", "The gradient at Gd is less sure than the known error says: in our tests on three metals, Gd's was 0.4 to 1.6 times the measured one.", "The gradients are those of the magnetic state, whose order, uneven filling of the orbitals or slight distortion can give a site a gradient or an asymmetry that the structure's symmetry forbids. Where it makes a site's atoms differ, the largest is given. An NQR line leaves out the hyperfine field of that order, which would split it.", "The remaining notes are on the crystal's structure and ground state.", "The gap in r²SCAN is typically 20 to 30% too narrow, by our tests.", "r²SCAN can choose the wrong magnetic order, or give one to a crystal that really has none."], "values": {"sites": {"Cs": {"Vzz_1e21_V_per_m2": -23.6, "asymmetry": 0.0, "isotope": "133Cs", "quadrupole_coupling_size_MHz": 1.96, "highest_NQR_line_MHz": 0.42}, "Gd": {"Vzz_1e21_V_per_m2": 21.1, "asymmetry": 0.0, "isotope": "155Gd", "quadrupole_coupling_size_MHz": 649, "highest_NQR_line_MHz": 325}, "O": {"Vzz_1e21_V_per_m2": 0.23, "asymmetry": 0.05, "Vzz_axis": "along c", "isotope": "17O", "quadrupole_coupling_size_MHz": 0.144, "highest_NQR_line_MHz": 0.043}}}, "structure": {"cell": {"a": 3.589, "c": 13.691}, "sites": [["Cs", "2c", "1/3", "2/3", 0.25], ["Gd", "2a", 0, 0, 0], ["O", "4f", "1/3", "2/3", 0.5834]], "relaxed_in": "r²SCAN", "starting_structure": "a calculated one from the Materials Project"}, "ground_state": {"method": "r²SCAN", "program": "dft", "energy_above_hull_meV_per_atom": 0, "magnetic_order": "antiferromagnetic"}, "notes_on_the_results": {"notes": ["Among the atoms of O, Vzz lies along 2 different directions.", "By Löwdin's projections, O's p orbital along the axis of Vzz holds 1.64 electrons, and the two across it 1.66 each on average. These counts move charge from anions to cations, so they compare only between sites with like neighbours, and to about 0.03 electron. In our tests an imbalance of under 0.2 electron followed the gradient poorly."]}, "run_times": {"this_property": ["r²SCAN single point with electric field gradients (16 atoms, 162 k-points, spin-polarised): 53 s on 16 vCPUs (Intel Xeon).", "r²SCAN single point (16 atoms, 162 k-points, spin-polarised): 41 s on 16 vCPUs (Intel Xeon).", "Together these used 25 vCPU-minutes."]}}